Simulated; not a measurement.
{"material": "amorphous B₅₈Al₄₂ oxide", "nominal_atomic_percent": {"Al": 16.8, "B": 23.2, "O": 60.0}, "how_its_cells_were_made": "The learned potential PET-MAD-S 1.6 cooled 6 melts of about 100 atoms (starting temperature 3300 to 3700 K) at 92 to 100 K/ps, with its pressure corrected to DFT's, to 45% of their starting temperature, and then to 300 K in a few ps. VASP, in r²SCAN+rVV10 without spin, then relaxed each glass's atoms and volume at 0 K. Springs kept the hot anions from pairing. So fast a quench leaves more disorder than a real glass has, and the composition may really crystallise or unmix.", "cell": "Number 1 of 6. One cell's values scatter about the glass's.", "atoms_in_the_cell": {"Al": 17, "B": 23, "O": 60}, "structure": {"method": "A learned potential's quench, last relaxed in r²SCAN+rVV10 by our DFT code.", "cubic_cell_side_angstrom": 10.231, "positions_angstrom": {"Al": [[7.33, 2.98, 9.05], [9.28, 3.15, 7.03], [7.84, 10.09, 5.05], [8.87, 2.96, 1.62], [6.38, 2.11, 3.63], [1.67, 1.04, 7.75], [3.29, 5.03, 6.52], [5.33, 4.94, 4.24], [10.22, 0.15, 0.65], [4.13, 1.54, 6.3], [7.76, 8.13, 1.22], [0.68, 5.01, 1.91], [1.18, 1.46, 2.84], [4.85, 8.83, 0.32], [0.4, 8.88, 8.57], [1.2, 2.56, 5.42], [5.14, 7.53, 2.92]], "B": [[2.02, 8.86, 6.06], [2.67, 10.0, 1.99], [3.92, 7.46, 5.24], [9.18, 4.47, 4.26], [2.32, 4.21, 4.04], [4.3, 1.26, 3.25], [7.02, 1.51, 6.47], [1.6, 6.03, 8.63], [6.2, 3.91, 1.51], [8.27, 7.31, 8.6], [0.31, 9.99, 4.87], [5.67, 9.51, 6.89], [3.14, 5.4, 2.56], [6.58, 5.54, 7.96], [4.04, 2.14, 9.28], [7.91, 0.29, 2.45], [3.72, 3.98, 0.69], [5.14, 7.46, 8.23], [5.63, 3.55, 6.71], [9.96, 4.36, 9.48], [0.71, 7.44, 0.27], [6.32, 1.01, 9.79], [7.73, 6.33, 3.46]], "O": [[1.48, 9.25, 4.88], [3.73, 4.36, 3.53], [2.42, 1.43, 6.05], [0.55, 2.34, 7.12], [7.88, 1.68, 2.54], [5.04, 4.28, 0.91], [3.35, 1.4, 8.4], [4.66, 1.76, 4.49], [1.52, 9.42, 7.25], [5.85, 10.03, 9.87], [5.3, 1.31, 2.36], [7.8, 7.51, 9.85], [3.87, 6.51, 2.38], [3.31, 2.99, 10.08], [6.27, 3.8, 2.91], [2.93, 7.87, 6.11], [8.4, 5.57, 4.41], [1.38, 7.28, 9.24], [7.61, 1.43, 9.85], [8.98, 3.76, 8.73], [7.98, 2.06, 7.34], [7.41, 1.62, 5.05], [8.54, 9.83, 1.43], [5.98, 8.19, 1.55], [4.54, 8.27, 4.37], [4.37, 7.86, 9.24], [5.78, 2.09, 6.8], [3.49, 9.25, 1.3], [9.54, 4.12, 2.94], [5.84, 8.24, 7.33], [5.45, 2.12, 9.44], [9.61, 3.72, 5.34], [2.71, 4.68, 1.31], [7.78, 6.16, 7.94], [0.63, 5.08, 8.81], [7.34, 3.7, 0.76], [8.31, 7.03, 2.49], [1.78, 5.38, 3.29], [10.0, 4.13, 0.59], [9.4, 9.49, 5.34], [1.3, 10.07, 1.91], [1.69, 2.97, 3.63], [9.24, 8.03, 7.98], [6.51, 4.13, 7.9], [10.22, 1.78, 1.5], [6.33, 6.34, 3.62], [0.35, 1.07, 4.37], [6.91, 10.18, 6.58], [4.22, 3.62, 6.91], [5.36, 6.1, 8.06], [2.61, 5.82, 7.85], [7.32, 9.78, 3.43], [6.12, 4.08, 5.51], [4.52, 10.08, 6.62], [4.24, 6.09, 5.37], [3.02, 0.8, 2.92], [2.1, 4.24, 5.46], [0.67, 6.58, 1.24], [0.04, 8.62, 0.18], [0.6, 0.4, 9.17]]}}, "density": {"method": "The volume that VASP's r²SCAN+rVV10 gave after the learned potential's quench.", "known_error": "It was 4% from the measured density (root mean square) in 45 oxide glasses and dense films.", "g_per_cm3": 2.58}, "thermal_conductivity": {"method": "Calculated by the harmonic theory of Allen and Feldman, in r²SCAN+rVV10 without spin, by our plane-wave PAW DFT code. That relaxed the cell's atoms again at its volume, to 0.003 eV/Å, and found its force constants by perturbation theory, at 500 eV and Γ. They were interpolated to 4×4×4 wavevectors, with the long-ranged forces of the Born charges. A mode's diffusivity sums its couplings to the others by the heat flux, and we gave that sum's delta function a Gaussian's standard deviation of 1.8 meV, which is four spacings of the lower half of the modes. The modes have Bose–Einstein statistics, and the structure is frozen at every temperature. Anharmonicity, the long free paths of sound waves, any electrons' heat and a film's interfaces are left out.", "known_error": "It usually reads low, and it failed its check on films. For about 55 bulk oxide glasses at room temperature, it gave a median 0.8 of the measured value, and 0.65 to 1.1 for eight in ten. About a quarter of those were measured as diffusivities, which we multiplied by our own heat capacities. For 19 oxide and nitride films the median was 0.8 too, but that range was 0.5 to 1.6, and it predicted the changes between one laboratory's films no better than assuming none. In–Zn and In–Ga–Zn oxides read 0.45 to 0.75, and no oxide of Hf or Zr could be checked. Other temperatures are nearly unchecked, and the cold values can be much lower still, as Si₃N₄'s was at 100 K.", "at_300_k_w_per_m_k": 0.962, "along_x_y_and_z_at_300_k_w_per_m_k": [0.929, 0.967, 0.989], "by_temperature_w_per_m_k": {"100 K": 0.41, "150 K": 0.611, "200 K": 0.763, "250 K": 0.876, "300 K": 0.962, "400 K": 1.08, "500 K": 1.15, "600 K": 1.2}}, "dielectric_response": {"method": "Perturbation theory in r²SCAN+rVV10 by our DFT code, on a shifted 2×2×2 mesh, with the ions' part from the harmonic modes at Γ. One soft mode can dominate that part in a cell.", "known_error": "These weren't themselves checked against measurements. In 356 oxide cells both constants were a median 2% above those of a method in VASP, whose static constant erred by about 25% against measured oxides. That one was 1.6 to 1.8 times too high for five of nine films with much La or Zr, and only 0.4 to 0.6 of the four highest measured constants, those of Nb₂O₅, SrTa₂O₆, LaLuO₃ and a bismuth borate.", "electronic_dielectric_constant": 2.53, "static_dielectric_constant": 6.45, "mean_born_charges_e": {"Al": 2.86, "B": 2.22, "O": -1.66}}, "run_times": ["r²SCAN+rVV10 relaxation, perturbation theory with a field and Allen–Feldman sums in our DFT code (100 atoms): 315 s on 16 vCPUs (AMD EPYC)."]}